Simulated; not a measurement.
{"fragment": "C2H5", "formula": "C2H5", "face": "Mo(321)", "about": "Part of a network of reactions for the thermal atomic layer deposition of Mo on itself. The slab was cut from the crystal at rev-vdW-DF2's lattice (a = 3.149 Å), and is 8.2 Å thick, with its lowest 45% of atoms held. It has narrow (110) terraces, between close-packed steps. In rev-vdW-DF2's tests of this slab with Cl, CO and an adatom, a finer k-mesh than the energies' moved an energy of adsorption by up to 0.02 eV (0.9%), a wider cell (where the site was the same) by 0.010 eV (0.5%), and more held layers by 0.007 eV (0.4%), where the percentages are of those energies' mean size.", "method": "Plane-wave PAW DFT. rev-vdW-DF2 made the structures and vibrations, from starts that learned potentials proposed, and r²SCAN+rVV10, optB88-vdW and RPBE are single points on those structures. optB88-vdW is close kin to rev-vdW-DF2, so their agreement shows little, and RPBE has no dispersion, so it binds large fragments too weakly. A star marks what is adsorbed. Each fragment is alone in its cell on a clean face, where a film that grows is crowded and rough. Energies are electronic, with no zero-point energy unless they say so. The slab is Mo66, with its lowest 30 atoms held, in a cell of 1.11 nm² by 25 Å, with a dipole correction. Its k-mesh is 2×2 shifted for structures and 3×3 for energies, which are extrapolated from a Gaussian smearing of 0.2 eV. Each energy had a search for lower electronic states. rev-vdW-DF2's also tested for a magnet, and the other methods have spin only where it found one. Free molecules and solids were relaxed in rev-vdW-DF2 too, in cells and meshes of their own, and each method has one cutoff for them and the slab. Atoms count as bonded within 1.22 times the sum of their covalent radii plus 0.1 Å, and hollows of different stacking aren't told apart. Wavenumbers are with the slab held still, so by the reduced mass the stretch of a bond to one of its atoms is too low, by up to about half where that atom is much the lighter.", "search": "The learned potential PET-MAD relaxed 40 starts, which were made by docking it at random sites. It then tried 16 changes to the lowest. Another learned potential relaxed 96 more starts. DFT relaxed 5 of the proposed structures.", "known_errors": ["Against 9 binding energies of H, O and small molecules on Ru, Rh and Ir, derived from measurements, the mean absolute error was 0.33 eV (29% of the mean size) in rev-vdW-DF2, 0.49 (43%) in r²SCAN+rVV10, 0.33 (29%) in optB88-vdW and 0.29 (25%) in RPBE. In rev-vdW-DF2, all of them were too strong. RPBE's error is mostly that of NH₃ and two alkanes, which it binds too weakly or not at all. In rev-vdW-DF2, 7 differences between them of over 0.2 eV (0.61 on average) were 25% off, and 100% had the right sign. So rev-vdW-DF2 missed our pass mark (0.2 eV and 25%, with differences under 50% off and 85% right in sign). Trends between faces are barely tested. No measured case had a halogen, a precursor or a large ligand, or was on Mo or a compound.", "A random 75 early fragments were searched again, about three times as hard and from another seed. In rev-vdW-DF2 that found a state over 0.1 eV lower (3% of a mean formation energy) in 6 of them, by at most 0.8 eV. The larger ones among them had had about 50 to 65 starts on PET-MAD, where later ones have 112."], "first_starts_that_became_something_else_on_PET-MAD": {"CH2CH* + 2 H*": 1}, "formation_energy_eV": {"reaction": "2 CH4(g) → C2H5* + 1.5 H2(g)", "rev-vdW-DF2": 0.19, "r²SCAN+rVV10": 0.13, "optB88-vdW": 0.22, "RPBE": 0.93, "range": "0.80 eV, 218% of their mean size (0.09 eV without RPBE)", "signs": "agree"}, "in_rev-vdW-DF2": {"bonded": "C to 2 Mo; C to 1 Mo; H to 1 Mo", "bonds_to_the_slab_Å": {"C1–Mo(s)": [2.25, 2.38], "C4–Mo(s)": [2.49], "H5–Mo(s)": [2.02]}, "own_bonds_Å": {"C1–H2": 1.12, "C1–H3": 1.1, "C1–C4": 1.52, "C4–H5": 1.17, "C4–H6": 1.1, "C4–H7": 1.1}, "bader_charge_e": -0.43, "bader_charges_e": {"C1": -0.4, "H2": -0.01, "H3": 0.02, "C4": -0.05, "H5": -0.07, "H6": 0.04, "H7": 0.04}, "work_function_eV": {"clean": 4.45, "with_it": 4.03}, "d_band_centre_of_the_bonded_atoms_when_clean_eV": -0.15, "largest_move_of_a_slab_atom_Å": 0.17, "wavenumbers_cm-1": "83 105 176 252 293 414 570 875 914 1010 1104 1136 1318 1357 1392 1550 2235 2723 2965 2985 3036", "poses_and_their_eV_above_it_on_the_structures_mesh": [["C to 2 Mo; C to 1 Mo; H to 1 Mo", 0.0], ["C to 2 Mo; C to 1 Mo; H to 1 Mo", 0.14], ["C to 3 Mo; C to 1 Mo; H to 1 Mo", 0.38]], "structure_Å": "C1 0.00 0.00 1.96; H2 1.07 -0.31 2.13; H3 -0.65 -0.70 2.52; C4 -0.19 1.44 2.39; H5 -0.89 2.08 1.71; H6 -0.69 1.54 3.36; H7 0.74 2.02 2.38; Mo(s) -1.02 0.82 0.13; Mo(s) 0.89 -1.09 0.05"}, "run_times": ["a search for a fragment's poses with the learned potential PET-MAD (73 atoms): 126 s on 16 vCPUs (AMD EPYC).", "relaxations with a learned potential, and not DFT (73 atoms): 10 s on one shared H100.", "rev-vdW-DF2 relaxation of a slab, 6 runs (66 to 73 atoms): 29 to 387 s each on 16 vCPUs (AMD EPYC, Intel Xeon).", "rev-vdW-DF2 single point on a slab, with a search for lower electronic states, 3 runs (66 to 73 atoms): 16 to 875 s each on 16 vCPUs (AMD EPYC).", "r²SCAN+rVV10 single point on a slab, with a search for lower electronic states, 2 runs (66 to 73 atoms): 117 to 169 s each on 16 vCPUs (AMD EPYC).", "optB88-vdW single point on a slab, with a search for lower electronic states, 2 runs (66 to 73 atoms): 36 to 71 s each on 16 vCPUs (AMD EPYC).", "RPBE single point on a slab, with a search for lower electronic states, 2 runs (66 to 73 atoms): 34 to 49 s each on 16 vCPUs (AMD EPYC).", "rev-vdW-DF2 force constants of an adsorbate by finite differences in the DFT code, 2 runs (73 atoms): 255 to 362 s each on 16 vCPUs (AMD EPYC)."]}